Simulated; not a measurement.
{"formula": "CaNbO3", "space_group": "R3c", "property": "surface energy and work function", "of": {"face": "(0 0 0 1)", "terminations": ["Nb, with 3 O at 1.10 Å beneath it as cut", "Ca, with 3 O at 0.23 Å beneath it as cut"]}, "method": {"name": "r²SCAN on a slab", "program": "dft", "known_error": "In our r²SCAN tests on four faces of Fe and Ni, work functions were 0.25 to 1.0 eV too low, and Fe's mean surface energy matched measurement; other magnets' are untested."}, "notes": ["The slab was started in the crystal's magnetic order, and no other was tried at the face.", "The surface stress is rough: in our test on one face of a metal, it went from 0.8 to 1.9 N/m with the mesh and the thickness.", "The slab's two sides differ, so its energy and stress are their means, and any pair of numbers is in the order of the terminations.", "The slab is bare and stoichiometric. A learned potential (PET-OMat) chose its cut and starting positions, from which r²SCAN relaxed it, with its middle held. A reconstruction may have been missed, and no other thickness was tried.", "The remaining notes are on the crystal's structure and ground state.", "Without a U, r²SCAN can turn an insulating oxide or halide with moments into a metal.", "r²SCAN can give a metal moments that are too large, or that the real one lacks, and can choose the wrong order."], "caution": "Some of these results are doubtful; see the notes after them.", "structure": {"cell": {"a": 5.6, "c": 13.708}, "sites": [["Ca", "6a", 0, 0, 0], ["Nb", "6a", 0, 0, 0.2358], ["O", "18b", 0.0898, 0.3376, 0.3162]], "relaxed_in": "r²SCAN", "starting_structure": "a calculated one from the Open Quantum Materials Database", "slab": {"atoms": 30, "thickness_A": 13.7, "surface_cell": {"a": 5.6, "b": 5.6, "gamma": 120.0}}}, "values": {"mean_surface_energy_J_per_m2": 1.2, "work_function_eV": [3.86, 2.83], "mean_tensile_surface_stress_averaged_over_directions_N_per_m": -0.4, "outer_atoms_move_out_from_slab_middle_A": [{"Nb": -0.5}, {"Ca": -0.31}]}, "ground_state": {"method": "r²SCAN", "program": "dft", "energy_above_hull_meV_per_atom": 84, "magnetic_order": "ferromagnetic", "kind_of_order_is_decided_in_this_method": false}, "notes_on_the_results": {"notes": ["Those differ slightly, which adds to the error of any difference between the runs, and can by itself fail a check.", "The cut breaks 11.0 Ca–O (2.63 Å) and 11.0 Nb–O (2.04 Å) bonds per nm², besides 11.0 Ca–O (3.04 Å) contacts, for the two new faces together.", "The remaining notes are on the crystal's structure and ground state.", "Another structure of this formula, one from the Materials Project in space group Pnma, lies 23 meV per atom below the crystal.", "The magnetic order is undecided, since a rougher run with opposed spins, which are slight within the atomic spheres, ended near or below parallel spins and wasn't followed up."]}, "run_times": {"this_property": ["The learned potential PET-OMat, first guess at the structure, which DFT may not use (10 atoms): 8 s on 4 vCPUs (AMD EPYC).", "The learned potential PET-OMat, screening and relaxations of candidate slabs, 3 runs (at most 96 atoms): from 85 s (1 face) to 4.5 min (13 faces) on 16 vCPUs (AMD EPYC), summing to 7.3 min.", "r²SCAN relaxation in a fixed cell, 4 runs (spin-polarised, cell with vacuum): from 2.4 min (30 atoms, 49 k-points, 8 steps) to 15 min (60 atoms, 28 k-points, 9 steps) on 16 vCPUs (Intel Xeon), summing to 32 min.", "r²SCAN single point, 12 runs (spin-polarised): from 45 s (10 atoms, 1,500 k-points) to 14 min (60 atoms, 60 k-points, cell with vacuum) on 16 vCPUs, summing to 57 min.", "r²SCAN relaxation in a fixed cell (30 atoms, 49 k-points, spin-polarised, cell with vacuum, 9 steps): 25 min on 16 vCPUs (Intel Xeon).", "r²SCAN single point (30 atoms, 100 k-points, spin-polarised, cell with vacuum): 7.4 min on 16 vCPUs (Intel Xeon).", "Together these used 34 vCPU-hours.", "These runs were for 5 cuts of its faces together."]}}